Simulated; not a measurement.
{"property": "XPS core-level shifts at a defect", "host": "bulk 2H-WS₂", "formula": "WS2", "space_group": "P6_3/mmc", "defect": "Ta on a site of W next to a vacancy of W", "symbol": "Ta_W–v_W(-1)", "charge": -1, "series": ["Core-level shifts of Ta in bulk 2H-WS₂", "Core-level shifts of the host's atoms around a guest on a site of W next to a vacancy of W in bulk 2H-WS₂"], "method": "Every value is calculated by DFT, and not measured, in the plane-wave PAW program VASP 6.6.1. The cell has 120 sites, on the measured lattice (Schutte et al., Journal of Solid State Chemistry, 1987, doi:10.1016/0022-4596(87)90057-0), with one mean-value k-point, a cutoff of 320 eV and the PAW files S_GW, Ta_pv and W_sv. The start is the lowest state of this charge in an earlier search of many sites, shapes and spins, in r²SCAN and HSE06. Its relaxation is in the meta-GGA r²SCAN, as a closed shell. That state's bonds, charges and core levels are used to choose at most three atoms, within 5.5 Å of the defect. On that structure, r²SCAN, the screened hybrid HSE06 and the GGA PBEsol give each one's binding energy as the difference of two total energies (ΔSCF), without and with a whole core hole. Its electron leaves the cell, the valence electrons relax, and the atoms and the other core electrons are held. The hole has no spin, and there is no spin–orbit coupling. Such an energy holds a constant of the PAW file, so only its shift is given, from a reference in the same supercell. Our own code aligns each cell with the perfect one by its far atoms' core levels, and takes out the potential of a charged defect's images, as Kumagai and Oba's point charges (Phys. Rev. B 89, 195205) in the crystal's calculated static permittivity. Bader charges are from critic2, with the smooth valence density summed in the whole density's basins, so they can differ from all-electron ones. The warm-ups start from neutral atoms' density, which in a charged cell draws a harmless warning from VASP's mixer (BRMIX).", "definitions": "A positive shift is to a higher binding energy. It's that between two peaks of one sample, with one Fermi level, in the limit of few defects. A defect that moves the Fermi level also moves all the peaks together, which isn't counted. A charged defect's own potential is counted, with no screening by free carriers or by a nearby defect of the other sign. The initial-state part is from the Kohn–Sham core level in the ground state, and the screening part is the rest, which is negative where the electrons screen the hole better than at the reference. The final state is the one that an SCF with a closed shell reached, and there are no satellites, widths or intensities. Few atoms lie beside a dilute defect, so a shift doesn't show that its peak could be seen. A small v is a vacancy.", "lab_check": "This method missed its lab check, whose mark was a mean miss of 25%. On 36 shifts of a host's atom with one or two known bonds changed, r²SCAN's mean miss was 0.63 eV, or 56% of the measured shifts' mean size (59% in HSE06 and 52% in PBEsol). Of the 34 that were measured at 0.3 eV or more, it gave 33 the right sign and 1 almost no shift, but it gave the smaller shift of Si–H in silicon the wrong sign. All are lines of O, C, Si, Ge or As, so no metal's line was checked, and none was measured at a lone defect in a bulk crystal. They are of the same bond at a surface, at an interface or in a film, where its strain, screening and charge differ. Our shift was too large in 13 of the 14 where our defect was charged (mostly O–H), and too small in 15 of the 22 where it was neutral. On 6 shifts between two forms of a guest, mostly in heavily doped or implanted samples, r²SCAN's mean miss was 2.55 eV (89%), with every sign right. Most of that miss is from two shifts in SiO₂ between forms of opposite charge, which it made about 2.5 times too large.", "known_error": "In our tests in r²SCAN, a cell about twice as large moved 35 shifts at 16 charged defects by a mean 0.02 eV (1.5% of their mean size) and at most 0.08, and 12 shifts at 6 neutral ones by a mean 0.04 eV (6%) and at most 0.15, at a deep defect in silicon. A cutoff of 600 eV with harder PAW files for the light elements moved 20 shifts by a mean 0.01 eV (0.7%). Like atoms' core levels in the perfect cells differ by up to 0.04 eV, and mostly by under 0.01, so a shift of under 0.1 eV means little. Searching 61 defects again, with three times the random moves, found a lower state at 7 of their 183 stable charges (4%).", "notes": ["In our test on one pair of gas molecules, the frozen core of this PAW file for Ta made the Ta 4f shift 16% larger than all-electron ΔSCF's in PySCF.", "In our tests on a few gas molecules, the frozen core of this PAW file for S made S 2p shifts about 6% larger than all-electron ΔSCF's in PySCF."], "lines": [{"line": "Ta 4f", "atom": "Ta1", "which": "the defect's own Ta", "neighbours_in_r²SCAN": "6 S at 2.40 to 2.46 Å and 1 W at 3.05 Å", "Bader_charge_in_r²SCAN_e": 1.8, "against": "the line of Ta_W(-1) in the same crystal", "shift_eV": {"r²SCAN": 0.35, "HSE06": 0.38, "PBEsol": 0.31}, "agreement_between_methods": "The three methods agree on the sign. They span 0.07 eV, or 20% of their mean size.", "parts_in_r²SCAN_eV": {"initial_state": 0.34, "screening": 0.01}, "alignment_and_images_included_in_r²SCAN_eV": -0.13, "reference_sites_in_r²SCAN": [{"neighbours": "6 S at 2.44 Å", "Bader_charge_e": 1.71}]}, {"line": "S 2p", "atom": "S2", "which": "the S whose bonds the defect changes most, or one of several such, which is on or near a site of its own, 2.4 Å from the nearest part of the defect", "neighbours_in_r²SCAN": "1 W at 2.37 Å and 1 Ta at 2.40 Å", "Bader_charge_in_r²SCAN_e": -0.69, "against": "the line of S in the perfect crystal", "note": "With the hole the lowest empty level lies only 0.19 eV in PBEsol above the highest filled one, at this k-point. So some charge may have fallen towards that hole, or another final state may lie close by, and this shift is less sure.", "shift_eV": {"r²SCAN": -1.84, "HSE06": -1.91, "PBEsol": -1.76}, "agreement_between_methods": "The three methods agree on the sign. They span 0.15 eV, or 8% of their mean size.", "parts_in_r²SCAN_eV": {"initial_state": -1.49, "screening": -0.35}, "alignment_and_images_included_in_r²SCAN_eV": -0.46, "reference_sites_in_r²SCAN": [{"neighbours": "3 W at 2.40 Å", "Bader_charge_e": -0.68}]}, {"line": "W 4f", "atom": "W17", "which": "of the W at and around the defect, the one with the largest initial-state shift, which is on or near a site of its own, 3.2 Å from the nearest part of the defect", "neighbours_in_r²SCAN": "6 S at 2.40 to 2.41 Å", "Bader_charge_in_r²SCAN_e": 1.33, "against": "the line of W in the perfect crystal", "shift_eV": {"r²SCAN": -0.45, "HSE06": -0.46, "PBEsol": -0.43}, "agreement_between_methods": "The three methods agree on the sign. They span 0.03 eV, or 7% of their mean size.", "parts_in_r²SCAN_eV": {"initial_state": -0.43, "screening": -0.02}, "alignment_and_images_included_in_r²SCAN_eV": -0.43, "reference_sites_in_r²SCAN": [{"neighbours": "6 S at 2.40 Å", "Bader_charge_e": 1.36}]}], "structure_in_r²SCAN": {"shape": "One Ta lies on a 6-fold site of W, with 6 S at 2.40 to 2.46 Å and 1 W at 3.05 Å. A 6-fold site of W is empty, 3.14 Å from the Ta.", "largest_force_eV_per_Å": 0.02, "triplet_above_the_closed_shell_at_this_structure_and_k_point_eV": 0.35, "nearest_and_most_shifted_atoms": {"columns": "atom, x, y and z (Å from the defect's middle), Bader charge (e), and initial-state shift (eV; S 2p, Ta 4f and W 4f) from its own site in the perfect crystal, or for one of the defect's own atoms from its reference", "rows": ["Ta1 0.813 1.341 -0.003 +1.80 +0.34", "S2 0.836 -0.446 -1.602 -0.69 -1.49", "S3 0.829 -0.452 1.596 -0.68 -1.46", "S4 -0.809 -3.199 -1.548 -0.60 -1.09", "S5 -2.410 -0.391 1.554 -0.62 -1.13", "S6 -2.419 -0.385 -1.560 -0.61 -1.14", "S7 2.395 2.332 -1.572 -0.75 -0.66", "S8 2.392 2.330 1.575 -0.74 -0.66", "S9 -0.810 -3.218 1.577 -0.61 -1.13", "S10 -0.852 2.274 1.551 -0.74 -0.55", "S11 -0.853 2.277 -1.555 -0.74 -0.55", "W12 2.360 -1.288 0.004 +1.43 -0.26", "W13 -3.953 -1.270 0.005 +1.46 -0.10", "W14 -2.327 -4.099 0.010 +1.46 -0.11", "W15 3.962 1.407 0.002 +1.34 -0.41", "W16 0.718 -4.103 0.006 +1.46 -0.10", "W17 -0.820 4.114 0.001 +1.33 -0.43"]}, "references": {"Ta_W(-1)": "One Ta lies on a 6-fold site of W, with 6 S at 2.44 Å."}, "primitive_cell_Å": ["3.1530 0.0000 0.0000", "-1.5765 2.7306 0.0000", "0.0000 0.0000 12.3230"], "supercell_matrix": [[0, -4, 0], [1, 0, 1], [-5, -3, 0]], "nearest_image_Å": 12.6}, "run_times": ["r²SCAN relaxation in VASP, with core levels and a triplet's single point, 2 runs (119 to 120 atoms): 591 to 648 s each on 16 vCPUs (AMD EPYC, Intel Xeon).", "r²SCAN relaxation of the perfect cell in VASP, with core levels (120 atoms): 368 s on 16 vCPUs (AMD EPYC).", "r²SCAN single point in VASP, and its Bader charges in critic2, 3 runs (119 to 120 atoms): 146 to 278 s each on 16 vCPUs (AMD EPYC, Intel Xeon).", "r²SCAN single points without a core hole and with each, in VASP, from a semilocal warm-up, 4 runs (119 to 120 atoms): 343 to 639 s each on 16 vCPUs (AMD EPYC, Intel Xeon).", "HSE06 single point without a core hole, in VASP, from a semilocal warm-up, 3 runs (119 to 120 atoms): 841 to 970 s each on 16 vCPUs (AMD EPYC, Intel Xeon).", "HSE06 single point with a core hole, in VASP, from a semilocal warm-up, 6 runs (119 to 120 atoms): 816 to 957 s each on 16 vCPUs (AMD EPYC, Intel Xeon).", "PBEsol single points without a core hole and with each, in VASP, from a semilocal warm-up, 4 runs (119 to 120 atoms): 160 to 308 s each on 16 vCPUs (AMD EPYC, Intel Xeon).", "PBEsol single point without a core hole, in VASP, from a semilocal warm-up (120 atoms): 90 s on 16 vCPUs (Intel Xeon)."]}